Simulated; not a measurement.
{"formula": "Co2MoGa", "space_group": "P4/mmm", "property": "electric field gradients and quadrupole couplings", "method": {"name": "r²SCAN", "program": "dft", "known_error": "In our tests on 74 crystals, none a known magnet or with a U, 83 quadrupole couplings lay typically 10% from the measured ones, but small ones can be far off, and in four salts with nearly degenerate d orbitals Fe's Mössbauer splittings were mostly 1.6 to 3 times too large."}, "notes": ["The gradients are for atoms at rest. Vzz is the tensor's principal value of largest size. A coupling is the size of eQVzz/h, for the isotope's tabulated quadrupole moment Q (Stone, IAEA, INDC(NDS)-0833, 2021).", "The gradients are those of the magnetic state, whose order, uneven filling of the orbitals or slight distortion can give a site a gradient or an asymmetry that the structure's symmetry forbids. Where it makes a site's atoms differ, the largest is given. An NQR line leaves out the hyperfine field of that order, which would split it.", "The remaining notes are on the crystal's structure and ground state.", "r²SCAN puts the magnetic metals Cr, Fe and Co too low in energy beside many of their compounds, so one that has been made can seem unstable, most of all where that element is among its competing phases.", "r²SCAN can give a metal moments that are too large, or that the real one lacks, and can choose the wrong order."], "caution": "Some of these results are doubtful; see the notes after them.", "values": {"sites": {"Co": {"Vzz_1e21_V_per_m2": 0.81, "asymmetry": 0.0, "isotope": "59Co", "quadrupole_coupling_size_MHz": 8.24, "highest_NQR_line_MHz": 1.77}, "Mo": {"Vzz_1e21_V_per_m2": 3.93, "asymmetry": 0.0, "isotope": "95Mo", "quadrupole_coupling_size_MHz": 2.09, "highest_NQR_line_MHz": 0.627}, "Ga": {"Vzz_1e21_V_per_m2": -1.93, "asymmetry": 0.0, "Vzz_axis": "along c", "isotope": "69Ga", "quadrupole_coupling_size_MHz": 7.99, "highest_NQR_line_MHz": 4.0}}}, "structure": {"cell": {"a": 2.758, "c": 6.582}, "sites": [["Co", "2g", 0, 0, 0.2641], ["Mo", "1c", 0.5, 0.5, 0], ["Ga", "1d", 0.5, 0.5, 0.5]], "relaxed_in": "r²SCAN", "starting_structure": "a calculated one from the Alexandria database"}, "ground_state": {"method": "r²SCAN", "program": "dft", "energy_above_hull_meV_per_atom": 65, "magnetic_order": "antiferromagnetic"}, "notes_on_the_results": {"notes": ["By Löwdin's projections, Ga's p orbital along the axis of Vzz holds 0.98 electrons, and the two across it 0.83 each on average. These counts move charge from anions to cations, so they compare only between sites with like neighbours, and to about 0.03 electron. In our tests an imbalance of under 0.2 electron followed the gradient poorly.", "At Co and Mo, a coarser mesh of k-points may change the gradient by up to a quarter, or by 0.04 × 10²¹ V/m² where it is small."]}, "run_times": {"this_property": ["r²SCAN single point with electric field gradients, 2 runs (8 atoms, spin-polarised): 31 s (1,944 k-points) and 57 s (3,969 k-points) on 16 vCPUs (AMD EPYC).", "r²SCAN single point (8 atoms, 2,352 k-points, spin-polarised): 45 s on 16 vCPUs (AMD EPYC).", "Together these used 35 vCPU-minutes."]}}